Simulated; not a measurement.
{"stack_from_the_bottom_up": "RuAl(110) | 4 atomic planes of W(110) | RuAl(110)", "subject": "The electrical resistance and the adhesion of a thin crystalline layer between two conductors, as at the floor of a via in a chip's wiring.", "series": ["Conductors on both sides of 4 atomic planes of W(110) (what changes is the conductor, and with it the match of the lattices)", "Liners between two crystals of RuAl(110) (what changes is the liner, which is one sheet, a film of about 1 nm, or a few such films)"], "method": {"structure": "Plane-wave PAW r²SCAN in our DFT code, at 0 K, with a smooth cutoff centred on 450 eV and no spin–orbit coupling. The slab has 56 atoms and 26 Å², with vacuum beyond it and a dipole correction. Its crystals share one plane lattice, at which each bulk was relaxed along the normal. Each lead's outer planes keep that bulk's spacing, and the upper ones move as one block. The rest was relaxed with 30 k-points in the plane and 0.2 eV of Gaussian smearing, without spin.", "search": "The learned potentials PET-MAD-XS and PET-MAD proposed forms, in 360 relaxations and short anneals. Those varied each crystal's translation and twin, and the number of each lead's atoms at its face (by whole formula units), which come from or go to its bulk. 2 of 2 independent searches ended within 0.01 J/m² of PET-MAD's lowest. r²SCAN relaxed 1 form, and the lowest that kept both leads' crystals whole is given. The faces, their terminations and orientation, and the repeat were chosen, and not searched. The interfaces were kept sharp, so mixing and reaction weren't tried.", "resistance": "Landauer transmission at zero bias between two semi-infinite perfect crystals, from plane-wave PAW DFT in our DFT code, in r²SCAN, PBEsol and LAK (the meta-GGA of Lebeda, Aschebrock and Kümmel), all on one structure. The junction's potential comes from a slab of 96 atoms, with about 15 Å or more of each crystal, k-points that span 38 Å or more, a Gaussian smearing of 0.1 eV and no search for lower electronic states. Each crystal's potential comes from a bulk run of its own. The plane waves fade out smoothly around 450 eV in r²SCAN, 360 eV in PBEsol and 570 eV in LAK. The conductance per area, G, is averaged over the electrons' energies at 300 K, with the atoms at rest, and is summed over 2,280 inequivalent k-points in r²SCAN, which the program refined. With G₁ and G₂ the perfect crystals' ballistic conductances, the specific resistance is 1/G − (1/G₁ + 1/G₂)/2, a formula that takes the arriving electrons' directions to be randomised. 1 fΩ m² is 10⁻¹⁵ Ω m².", "adhesion": "The work of adhesion parts two materials. A bare lead is left with a perfect, pure face, for which any atoms come from or go to its bulk, and a film stays on its other side. The stack has the same layers from both ends, so only its upper side was parted. Each half keeps the stack's plane lattice, and was shaken and relaxed by r²SCAN, with no search for reconstructions. The energies are single points with 64 k-points and 0.15 eV of smearing, extrapolated to none, each with a search for lower electronic states, which tries other magnetic orders in r²SCAN only. PBEsol and RPBE use r²SCAN's structures, scaled evenly to their own mean volume of the two leads."}, "checks_and_errors": {"resistance": "This method missed its lab check. On sharp joins of 27 pairs of elemental metals, the main method differed from the resistances measured in cold, mostly sputtered multilayers by a factor of 1.8 on average, with 16 too high, and several off by over threefold. A magnet counted by a quarter of the sum of its two spins' resistances. Without the 4 pairs that mix most in those samples the mean factor was 1.6. Where two pairs' measurements differ by over 75%, it ordered them rightly 83% of the time. Through a layer of h-BN it was many orders of magnitude under the one measurement, whose transferred sheet may not have been in clean contact. We found no usable measurement for a conducting liner, a residue or a compound's join. As a second code, SIESTA with TBtrans repeated 88 of our smaller junctions in PBEsol, on the same structures and by the same formula. Of those, 53 had a liner or residue, and 81 were drawn at random. It gave no result on 2 more. It hadn't finished 2 more. Our DFT code's whole resistance differed from SIESTA's by a median 1.9%, and by at most 17%.", "adhesion": "Works of adhesion missed our lab check, on 12 similar pairs, nearly all with Cu. Clean cells at 0 K differed from the measurements, most of which were made hot, by 99% of their size on average (10 too high).", "our_tests_of_these_stacks": "In 12 stacks, longer leads with refined k-points moved the resistance by under 4%, but by 9% through graphene. In eight, denser k-points moved the work by under 1%. Relaxing 4 Å more of each lead moved the work by up to 3%, and the resistance by up to 4% in six joins and by 5, 9 and 21% through three crystalline films. In 11 such stacks drawn at random, a search of twice the effort from another seed found a form over 0.01 J/m² lower once, by 0.08 J/m². The match matters more: Mo(001) | TiN(001) | Mo(001) had about three times the resistance and twice the adhesion with Mo[100] along TiN[110], atom for atom, as with their cube axes aligned, at 8:9 cells. ", "limits": "The film has no vacancies or grain boundaries, and its atoms are at rest, so it lacks a real film's own resistivity, and its resistance needn't rise with its thickness. A real liner is often amorphous, off its formula or oxidised. A small repeat has no widely spaced misfit dislocations, and fixes the crystals' orientation and strain."}, "layers_in_r²SCAN": {"lower RuAl": {"crystal": "CsCl type", "surface_cells": 2, "principal_strains_in_the_plane_percent": [2.1, 2.1], "strain_along_the_normal_percent": -1.4}, "W": {"crystal": "bcc", "surface_cells": 4, "principal_strains_in_the_plane_percent": [-3.9, -3.9], "height_from_its_lowest_atom_to_its_highest_A": 7.01, "mean_and_largest_distance_of_an_atom_from_its_crystal's_site_A": [0.03, 0.05], "least_angle_between_its_closest_rows_and_those_of_the_crystal_below_deg": 0}, "upper RuAl": {"crystal": "CsCl type", "surface_cells": 2, "principal_strains_in_the_plane_percent": [2.1, 2.1], "strain_along_the_normal_percent": -1.4, "least_angle_between_its_closest_rows_and_those_of_the_crystal_below_deg": 0}, "atoms_added_to_the_lower_and_the_upper_lead's_perfect_face": [0, 0]}, "resistance": {"by_method": {"r²SCAN": {"specific_resistance_fOhm_m2": 6.19, "conductance_per_fOhm_m2": 0.1441, "perfect_crystal's_ballistic_conductance_per_fOhm_m2": 1.33, "percent_of_channels_reflected": 89.1, "program's_estimate_of_the_k_sum's_error_in_the_conductance_percent": 0.9}, "PBEsol": {"specific_resistance_fOhm_m2": 5.57, "conductance_per_fOhm_m2": 0.1581, "perfect_crystal's_ballistic_conductance_per_fOhm_m2": 1.33, "percent_of_channels_reflected": 88.1, "change_in_the_resistance_on_every_other_k_point_percent": -4.2}, "LAK": {"specific_resistance_fOhm_m2": 7.18, "conductance_per_fOhm_m2": 0.1259, "perfect_crystal's_ballistic_conductance_per_fOhm_m2": 1.31, "percent_of_channels_reflected": 90.4, "program's_estimate_of_the_k_sum's_error_in_the_conductance_percent": 0.9}}, "range_across_methods_as_percent_of_their_mean": 25.4, "what_it_adds_to_a_via_of_10_by_10_nm_in_r²SCAN_ohm": 61.9}, "adhesion": {"W | upper RuAl": {"work_of_adhesion_J_m2": {"r²SCAN": 5.8, "PBEsol": 5.94, "RPBE": 4.99}, "work_functions_of_the_parted_faces_in_r²SCAN_eV": {"lower half": 5.08, "upper half": 4.74}}}, "with_copper_for_comparison": {"Cu(111) | 4 atomic planes of W(110) | Cu(111)": {"specific_resistance_fOhm_m2": {"r²SCAN": 2.45, "PBEsol": 2.19, "LAK": 2.83}, "work_of_adhesion_J_m2": {"r²SCAN": 3.83, "PBEsol": 4.04, "RPBE": 3.09}}}, "bonds_and_charges_in_r²SCAN": {"lower RuAl | W": {"spacing_of_the_two_first_layers_A": 2.22, "their_ranges_of_heights_A": [0.12, 0.09], "pairs_of_the_two_materials": {"Al-W": {"shortest_A": 2.78, "within_3.19_A": {"per_nm2": 30.5, "mean_A": 2.94}}, "Ru-W": {"shortest_A": 2.61, "within_3.48_A": {"per_nm2": 30.5, "mean_A": 2.85}}}, "atoms_at_the_interface": {"lower RuAl": {"Al": {"atoms": 2, "mean_bader_charge_e": 2.03, "mean_hirshfeld_moment_muB": 0.0}, "Ru": {"atoms": 2, "mean_bader_charge_e": -1.74, "mean_hirshfeld_moment_muB": 0.0}}, "W": {"W": {"atoms": 4, "mean_bader_charge_e": -0.04, "mean_hirshfeld_moment_muB": 0.0}}}}, "W | upper RuAl": {"spacing_of_the_two_first_layers_A": 2.22, "their_ranges_of_heights_A": [0.09, 0.12], "pairs_of_the_two_materials": {"W-Al": {"shortest_A": 2.78, "within_3.19_A": {"per_nm2": 30.5, "mean_A": 2.94}}, "W-Ru": {"shortest_A": 2.61, "within_3.48_A": {"per_nm2": 30.5, "mean_A": 2.85}}}, "atoms_at_the_interface": {"W": {"W": {"atoms": 4, "mean_bader_charge_e": -0.04, "mean_hirshfeld_moment_muB": 0.0}}, "upper RuAl": {"Ru": {"atoms": 2, "mean_bader_charge_e": -1.74, "mean_hirshfeld_moment_muB": 0.0}, "Al": {"atoms": 2, "mean_bader_charge_e": 2.03, "mean_hirshfeld_moment_muB": 0.0}}}}, "the leads' deeper relaxed planes": {"lower RuAl": {"Al": {"atoms": 4, "mean_bader_charge_e": 2.05, "mean_hirshfeld_moment_muB": 0.0}, "Ru": {"atoms": 4, "mean_bader_charge_e": -2.19, "mean_hirshfeld_moment_muB": 0.04}}, "upper RuAl": {"Ru": {"atoms": 4, "mean_bader_charge_e": -2.19, "mean_hirshfeld_moment_muB": 0.04}, "Al": {"atoms": 4, "mean_bader_charge_e": 2.05, "mean_hirshfeld_moment_muB": 0.0}}}, "net_bader_charge_e_per_nm2": {"lower RuAl": 0.4, "W": -0.7, "upper RuAl": 0.4}}, "notes": ["r²SCAN found moments of up to 0.4 μB in the stack, 0.4 μB in the lower half and 0.5 μB in the upper half, counting the slab's far faces. The other methods' single points lost them, so those moments may be an artefact of r²SCAN."], "structure": {"about": "The relaxed slab. Its first 8 atoms and its next 8 are perfect crystal, which the lower and the upper lead continue.", "cell_A": [[5.2741, 0.0, 0.0], [1.758, 4.9725, 0.0], [0.0, 0.0, 42.0]], "atoms_A": [["Al", 2.637, 0.0, 8.579], ["Al", 0.879, 2.486, 8.579], ["Ru", 0.0, 0.0, 8.579], ["Ru", 3.516, 2.486, 8.579], ["Al", 2.637, 3.729, 6.5], ["Al", 4.395, 1.243, 6.5], ["Ru", 5.274, 3.729, 6.5], ["Ru", 1.758, 1.243, 6.5], ["Ru", 2.635, 3.728, 32.456], ["Ru", 4.393, 1.242, 32.456], ["Al", 5.272, 3.728, 32.456], ["Al", 1.756, 1.242, 32.456], ["Ru", 2.635, -0.001, 34.535], ["Ru", 0.877, 2.485, 34.535], ["Al", -0.002, -0.001, 34.535], ["Al", 3.514, 2.485, 34.535], ["Al", 2.637, 3.729, 14.774], ["Al", 4.395, 1.243, 14.774], ["Ru", 5.274, 3.729, 14.892], ["Ru", 1.758, 1.243, 14.892], ["Al", 0.879, 2.486, 12.699], ["Al", 2.637, 0.0, 12.699], ["Ru", 3.516, 2.486, 12.746], ["Ru", 0.0, 0.0, 12.746], ["Al", 4.395, 1.243, 10.658], ["Al", 2.637, 3.729, 10.658], ["Ru", 1.758, 1.243, 10.631], ["Ru", 5.274, 3.729, 10.631], ["W", 2.637, 0.0, 17.01], ["W", 0.0, 0.0, 17.099], ["W", 3.516, 2.486, 17.099], ["W", 0.879, 2.486, 17.01], ["W", 1.758, 1.243, 19.374], ["W", 4.395, 1.243, 19.344], ["W", 2.637, 3.729, 19.344], ["W", 5.274, 3.729, 19.374], ["W", 0.878, 2.486, 21.661], ["W", 3.515, 2.486, 21.69], ["W", -0.001, -0.001, 21.69], ["W", 2.636, -0.001, 21.661], ["W", 5.272, 3.728, 24.024], ["W", 2.635, 3.728, 23.935], ["W", 4.393, 1.241, 23.935], ["W", 1.756, 1.241, 24.024], ["Ru", 2.635, -0.002, 26.143], ["Ru", 0.877, 2.485, 26.143], ["Al", -0.002, -0.002, 26.26], ["Al", 3.514, 2.485, 26.26], ["Ru", 4.393, 1.242, 28.289], ["Ru", 2.635, 3.728, 28.289], ["Al", 1.756, 1.242, 28.336], ["Al", 5.272, 3.728, 28.336], ["Ru", 0.877, 2.485, 30.404], ["Ru", 2.635, -0.001, 30.404], ["Al", 3.514, 2.485, 30.377], ["Al", -0.002, -0.001, 30.377]]}, "run_times": ["r²SCAN relaxation of a bulk crystal, in our DFT code (2 atoms): 8 s on 16 vCPUs (AMD EPYC).", "r²SCAN relaxation of a bulk crystal, in our DFT code (1 atoms): 5 s on 8 vCPUs (AMD EPYC).", "r²SCAN relaxation of the bulk crystals on their common plane lattice, in our DFT code (2 atoms): 48 s on 16 vCPUs (Intel Xeon 6975P-C).", "search for the stack's forms with the learned potentials PET-MAD-XS and PET-MAD, 2 runs (56 atoms): 193 to 203 s each on 16 vCPUs (AMD EPYC).", "r²SCAN relaxation of the stack, in our DFT code (56 atoms): 159 s on 16 vCPUs (Intel Xeon).", "r²SCAN single point, in our DFT code, 4 runs (20 to 56 atoms): 245 to 809 s each on 16 vCPUs (AMD EPYC, Intel Xeon).", "r²SCAN relaxation of one of the parted halves, in our DFT code, 3 runs (20 to 36 atoms): 40 to 58 s each on 16 vCPUs (AMD EPYC, Intel Xeon).", "PBEsol relaxation of a bulk crystal, in our DFT code (2 atoms): 9 s on 16 vCPUs (AMD EPYC).", "PBEsol single point, in our DFT code, 3 runs (20 to 56 atoms): 73 to 482 s each on 16 vCPUs (AMD EPYC, Intel Xeon).", "RPBE relaxation of a bulk crystal, in our DFT code (2 atoms): 11 s on 16 vCPUs (AMD EPYC).", "RPBE single point, in our DFT code, 3 runs (20 to 56 atoms): 64 to 296 s each on 16 vCPUs (AMD EPYC, Intel Xeon).", "r²SCAN transmission in our DFT code, 2 runs (96 atoms): 599 to 2,667 s each on 32 vCPUs (AMD EPYC 9755, Intel Xeon).", "PBEsol transmission in our DFT code (96 atoms): 571 s on 32 vCPUs (Intel Xeon).", "LAK transmission in our DFT code, 2 runs (96 atoms): 678 to 2,700 s each on 32 vCPUs (AMD EPYC, AMD EPYC 9755)."]}